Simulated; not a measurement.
{"formula": "WPt2Cu", "space_group": "P4/mmm", "property": "optical response and colour of a metal", "method": {"name": "r²SCAN", "program": "dft", "known_error": "In our tests on 21 metals, its reflectance near 633 nm missed the measured one by 4 percentage points in the median, but by 19 to 28 in copper, TiN and AuAl₂, and in an earlier test by 38 in VN."}, "notes": ["The spectrum is that of independent particles, without local fields or spin–orbit coupling. The free electrons' damping isn't calculated, but taken as 0.1 eV. The transitions between bands are smeared by 0.1 eV, and their lifetimes, which would smooth peaks and dips, are left out.", "A reflectance is a flat surface's at normal incidence, and the colour is that of its mirror reflection in daylight. They and ε are means over polarisations. The film is free-standing and has that mean ε, and the sunlight is AM1.5G. The sphere is far smaller than the wavelength, and a value for a range is a mean over photon energy. The dip is the lowest clear local minimum from 390 to 750 nm, and its place is only rough.", "r²SCAN puts the filled d bands of Cu too high, so any transitions from them begin too low, in a true metal by some tenths of an eV.", "The lowest plasmon is taken as the first energy at which ε₁ rises through zero with an ε₂ under 2, or under 5 if that zero is sharp."], "structure": {"cell": {"a": 2.776, "c": 7.455}, "sites": [["W", "1a", 0, 0, 0], ["Pt", "2h", 0.5, 0.5, 0.2563], ["Cu", "1b", 0, 0, 0.5]], "relaxed_in": "r²SCAN", "starting_structure": "a calculated one from the Alexandria database"}, "values": {"unscreened_plasma_energy_of_free_electrons_eV": 5.96, "least_unscreened_plasma_energy_over_polarisations_eV": 5.57, "polarisation_of_plasmon_and_onset": "none, as they are those of the mean ε", "lowest_plasmon_eV": null, "interband_onset_eV": null, "reflectance_percent": {"450 nm": 61, "550 nm": 56, "633 nm": 60, "650 nm": 61}, "permittivity_at_633_nm": {"ε1": -2.9, "ε2": 24}, "dip_in_reflectance": {"wavelength_nm": 560, "reflectance_percent": 55}, "interband_ε2": {"0.5 eV": 54, "0.75 eV": 47, "1 eV": 40, "1.25 eV": 37, "1.5 eV": 40, "2 eV": 24, "3 eV": 22, "5 eV": 8.1}, "plasmonic_quality_−ε1/ε2_at_633_nm": 0.12, "colour_CIELAB": {"L*": 80, "a*": 2, "b*": -4, "C*": 4}, "sunlight_absorbed_by_an_opaque_piece_percent": 35, "daylight_through_a_10_nm_film_percent": 17, "width_of_hyperbolic_range_eV": 0.0, "absorption_of_a_small_sphere_in_water_um2_per_um3": {"400 to 700 nm": 10, "700 to 1350 nm": 3.7}, "mean_interband_ε2_from_800_to_2500_nm": 43}, "ground_state": {"method": "r²SCAN", "program": "dft", "energy_above_hull_meV_per_atom": 1, "magnetic_order": "none"}, "notes_on_the_results": {"notes": ["The free electrons' plasma energy is 5.96 eV (6.1 across c and 5.6 along c). The mean ε₁ first rises through zero at 1.31 eV, but with an ε₂ of 40 that is too damped to count as a plasmon. The mean ε has no plasmon up to 24 eV.", "The mean ε₂ of the transitions between bands is already over 1 at 0.3 eV, the lowest energy that is looked at, so no onset is given.", "The absorption of a small sphere of it in water has no strong, clear peak between 0.5 and 5 eV, but rises to 64 μm² per μm³ by 5 eV. The sphere's plasmon needs ε₁ near −3.5 and a small ε₂.", "From 2.35 eV to 2.85 eV, ε₁ is negative for one polarisation and positive for another, and that is the widest of several such stretches. But to count as hyperbolic it has to be larger in size than ε₂ in both, and no such range is 0.05 eV wide. Within that stretch it comes nearest at 2.60 eV, where ε is −4.2 + 30i across c and 3.1 + 23i along c."]}, "run_times": {"this_property": ["r²SCAN single point with independent-particle optics (4 atoms, 968 k-points, 484-point k-mesh for the optics, 70 bands, k·p interpolation between the k-points): 51 s on 4 vCPUs (AMD EPYC)."]}}